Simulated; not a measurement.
{"formula": "La6Cu2C", "space_group": "P2_1/c", "property": "relaxed structure and formation energy", "method": {"name": "r²SCAN", "program": "dft", "known_error": "On alloys and other crystals with few anions or none in our tests, it missed measured formation enthalpies by 0.05 eV per atom and volumes by 1.5% on average. Its competing phases and elements may have used any of our builds. Put on one zero, their energies agreed within 0.13 meV per atom in nine of ten, but about one magnetic run in fifty ended in another state."}, "notes": ["A learned potential took the relaxation's first steps, and DFT finished it. No distortion of lower symmetry was looked for, except any that an order of spins or orbitals brings, so the crystal may be unstable against one.", "The hull is built from a list of measured and predicted phases of these elements, in the same method. Most of those were relaxed by a learned potential and then loosely by DFT, which in a few left the potential's cell as it was.", "In our tests the cohesive energies of 22 transition metals missed by 0.4 eV per atom on average, and a compound carries its elements' errors in proportion.", "The states at the Fermi level are averaged over about 0.1 eV.", "A label such as La1 counts that element's sites, in the structure's order.", "The formation energy is relative to double hcp La, fcc Cu and graphite.", "Our list of phases has no other structure of this formula, so none was compared."], "structure": {"cell": {"a": 6.831, "b": 7.332, "c": 12.463, "beta": 123.82}, "sites": [["La", "4e", 0.1177, 0.1987, 0.4417], ["La", "4e", 0.2437, 0.6838, 0.4374], ["La", "4e", 0.3647, 0.03, 0.2388], ["Cu", "4e", 0.2022, 0.0903, 0.7512], ["C", "2a", 0, 0, 0]], "relaxed_in": "r²SCAN", "before_relaxation": {"source": "a calculated one from the Alexandria database", "space_group": "P2_1/c", "cell": {"a": 6.744, "b": 7.406, "c": 12.327, "beta": 122.98}, "sites": [["La", "4e", 0.1168, 0.1974, 0.4451], ["La", "4e", 0.2554, 0.6764, 0.4399], ["La", "4e", 0.3623, 0.0309, 0.2366], ["Cu", "4e", 0.189, 0.0983, 0.7464], ["C", "2a", 0, 0, 0]]}}, "values": {"formation_energy_eV_per_atom": -0.125, "energy_above_hull_meV_per_atom": 26, "cohesive_energy_eV_per_atom": 4.46, "band_gap_eV": 0.0, "states_at_fermi_level_per_eV_per_atom": 0.86, "unenhanced_sommerfeld_coefficient_mJ_per_K2_per_mol_of_atoms": 2.03, "density_g_per_cm3": 6.23, "volume_Å3_per_atom": 28.81, "magnetic_order": "none", "dimensions_of_bonding": 3, "is_polar": false, "nearest_neighbours_Å": {"La–C": 2.58, "La–Cu": 2.96}, "neighbours": {"La1": "1 C at 2.59 Å, 3 Cu (1 at 3.03, 1 at 3.14 and 1 at 3.66 Å) and 10 La at 3.64 to 3.97 Å", "La2": "1 C at 2.58 Å, 3 Cu (1 at 2.96, 1 at 3.09 and 1 at 3.68 Å) and 10 La at 3.63 to 3.98 Å", "La3": "1 C at 2.62 Å, 2 Cu at 3.02 and 3.03 Å and 10 La at 3.63 to 4.04 Å [1 more Cu at 4.04 Å]", "Cu": "8 La (6 at 2.96 to 3.14 and 2 at 3.66 to 3.68 Å)", "C": "6 La (2 at 2.58, 2 at 2.59 and 2 at 2.62 Å) [CLa₆ octahedron]"}, "lowest_mixture_of_other_formulas": [{"formula": "La2Cu", "space_group": "Pnma", "share_of_atoms": 0.667, "formation_energy_eV_per_atom": -0.115, "structure_is_by_analogy": true}, {"formula": "La2C", "space_group": "R-3m", "share_of_atoms": 0.333, "formation_energy_eV_per_atom": -0.223, "structure_is_by_analogy": true}], "energy_above_that_mixture_meV_per_atom": 26}, "notes_on_the_results": {"notes": ["No lower state came from starting with parallel or opposed spins. The first, coarse run had moments, which died in the relaxation."]}, "run_times": {"relaxation_and_ground_state": ["The learned potential PET-MAD, first guess at the structure, which DFT may not use (18 atoms): 14 s on 4 vCPUs (AMD EPYC).", "r²SCAN single point (18 atoms, 24 k-points, spin-polarised): 1.9 min on 4 vCPUs (AMD EPYC).", "r²SCAN single point, 19 runs (18 atoms): from 11 s (75 k-points, light settings) to 3.1 min (75 k-points, spin-polarised, light settings) on 16 vCPUs (AMD EPYC), summing to 20 min.", "r²SCAN relaxation, 2 runs (18 atoms, 72 k-points, spin-polarised): 2.0 min (7 steps) and 3.9 min (8 steps) on 16 vCPUs (AMD EPYC).", "r²SCAN single point with band energies (18 atoms, 90 k-points, bands at 160 k-points): 40 s on 16 vCPUs (AMD EPYC).", "Together these used 7.2 vCPU-hours."]}}